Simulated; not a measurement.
{"formula": "Zr10CuSn7", "space_group": "P-31m", "property": "electric field gradients and quadrupole couplings", "method": {"name": "r²SCAN", "program": "dft", "known_error": "In our tests on 74 crystals, 83 quadrupole couplings of various elements lay typically 10% from the measured ones, and within 25% four times in five, though small ones can be far off."}, "notes": ["The gradients are for atoms at rest. Vzz is the tensor's principal value of largest size. A coupling is the size of eQVzz/h, for the isotope's tabulated quadrupole moment Q (Stone, IAEA, INDC(NDS)-0833, 2021). A site's number counts its element's sites in the structure's order.", "Spin–orbit coupling is left out, which can move the gradients at and beside Sn. In our tests it moved some heavy elements' by next to nothing, and Bi's in Bi₂Se₃ by over half."], "caution": "Some of these results are doubtful; see the notes after them.", "values": {"sites": {"Zr1": {"Vzz_1e21_V_per_m2": -0.15, "asymmetry": 0.0, "isotope": "91Zr", "quadrupole_coupling_size_MHz": 0.622, "highest_NQR_line_MHz": 0.187}, "Zr2": {"Vzz_1e21_V_per_m2": -0.32, "asymmetry": 0.0, "isotope": "91Zr", "quadrupole_coupling_size_MHz": 1.35, "highest_NQR_line_MHz": 0.404}, "Zr3": {"Vzz_1e21_V_per_m2": 1.13, "asymmetry": 0.24, "isotope": "91Zr", "quadrupole_coupling_size_MHz": 4.8, "highest_NQR_line_MHz": 1.42}, "Cu": {"Vzz_1e21_V_per_m2": -0.57, "asymmetry": 0.0, "Vzz_axis": "along c (towards a neighbouring Sn)", "isotope": "63Cu", "quadrupole_coupling_size_MHz": 3.01, "highest_NQR_line_MHz": 1.51}, "Sn1": {"Vzz_1e21_V_per_m2": 7.32, "asymmetry": 0.0}, "Sn2": {"Vzz_1e21_V_per_m2": 7.44, "asymmetry": 0.91}}}, "structure": {"cell": {"a": 8.728, "c": 5.919}, "sites": [["Zr", "2c", "1/3", "2/3", 0], ["Zr", "2d", "1/3", "2/3", 0.5], ["Zr", "6k", 0.2709, 0, 0.2381], ["Cu", "1a", 0, 0, 0], ["Sn", "1b", 0, 0, 0.5], ["Sn", "6k", 0.3863, 0, 0.746]], "relaxed_in": "r²SCAN", "starting_structure": "a guess, made by putting other elements into another crystal's structure, and relaxing or resizing it with learned potentials"}, "ground_state": {"method": "r²SCAN", "program": "dft", "energy_above_hull_meV_per_atom": 0, "magnetic_order": "none"}, "notes_on_the_results": {"notes": ["At Cu, a coarser mesh of k-points changes the gradient by 16%.", "By Löwdin's projections, Cu's d orbitals hold 9.67 electrons, and dxy + dx²−y² − (dxz + dyz)/2 − dz² is +0.01, with z along the axis of Vzz. These counts move charge from anions to cations, so they compare only between sites with like neighbours, and to about 0.03 electron. A positive imbalance makes Vzz more positive, but uneven p orbitals, which aren't counted, often outweigh it.", "At Zr1, Zr2, Zr3, Sn1 and Sn2, a coarser mesh of k-points may change the gradient by up to a quarter, or by 0.04 × 10²¹ V/m² where it is small.", "Where the asymmetry is near 1, Vzz's sign and axis say little."]}, "run_times": {"this_property": ["r²SCAN single point with electric field gradients, 2 runs (18 atoms): 18 s (324 k-points) and 26 s (588 k-points) on 16 vCPUs.", "r²SCAN single point (18 atoms, 324 k-points): 28 s on 16 vCPUs (Intel Xeon).", "Together these used 19 vCPU-minutes."]}}